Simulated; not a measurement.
{"formula": "Hf4InGeC2", "space_group": "P-6m2", "property": "optical response and colour of a metal", "method": {"name": "r²SCAN", "program": "dft", "known_error": "In our tests on 21 metals, its reflectance near 633 nm missed the measured one by 4 percentage points in the median, but by 19 to 28 in copper, TiN and AuAl₂, and in an earlier test by 38 in VN."}, "notes": ["The spectrum is that of independent particles, without local fields or spin–orbit coupling. The free electrons' damping isn't calculated, but taken as 0.1 eV. The transitions between bands are smeared by 0.1 eV, and their lifetimes, which would smooth peaks and dips, are left out.", "A reflectance is a flat surface's at normal incidence, and the colour is that of its mirror reflection in daylight. They and ε are means over polarisations. The film is free-standing and has that mean ε, and the sunlight is AM1.5G. The sphere is far smaller than the wavelength, and a value for a range is a mean over photon energy.", "The lowest plasmon is taken as the first energy at which ε₁ rises through zero with an ε₂ under 2, or under 5 if that zero is sharp. The strongest peak of energy loss can lie far higher. Over 8 eV ε₁ often grazes zero, so the plasmon can be many eV wide, and another zero could have counted. Its energy hasn't been tested against measurement."], "structure": {"cell": {"a": 3.307, "c": 14.121}, "sites": [["Hf", "2g", 0, 0, 0.3494], ["Hf", "2h", "1/3", "2/3", 0.1752], ["In", "1a", 0, 0, 0], ["Ge", "1d", "1/3", "2/3", 0.5], ["C", "2i", "2/3", "1/3", 0.2614]], "relaxed_in": "r²SCAN", "starting_structure": "a calculated one from the Open Quantum Materials Database"}, "values": {"unscreened_plasma_energy_of_free_electrons_eV": 4.2, "least_unscreened_plasma_energy_over_polarisations_eV": 2.89, "polarisation_of_plasmon_and_onset": "across c", "lowest_plasmon_eV": 16.04, "interband_onset_eV": null, "reflectance_percent": {"450 nm": 46, "550 nm": 50, "633 nm": 54, "650 nm": 54}, "permittivity_at_633_nm": {"ε1": -0.72, "ε2": 16}, "interband_ε2": {"0.5 eV": 29, "0.75 eV": 24, "1 eV": 30, "1.25 eV": 28, "1.5 eV": 24, "2 eV": 16, "3 eV": 12, "5 eV": 9.0}, "plasmonic_quality_−ε1/ε2_at_633_nm": 0.04, "colour_CIELAB": {"L*": 76, "a*": 1, "b*": 4, "C*": 5}, "sunlight_absorbed_by_an_opaque_piece_percent": 46, "daylight_through_a_10_nm_film_percent": 28, "width_of_hyperbolic_range_eV": 0.0, "absorption_of_a_small_sphere_in_water_um2_per_um3": {"400 to 700 nm": 16, "700 to 1350 nm": 5.3}, "mean_interband_ε2_from_800_to_2500_nm": 27}, "ground_state": {"method": "r²SCAN", "program": "dft", "energy_above_hull_meV_per_atom": 32, "magnetic_order": "none"}, "notes_on_the_results": {"notes": ["The free electrons' plasma energy is 4.20 eV (4.7 across c and 2.9 along c). The plasmon is given for light polarised across c, where the crystal conducts best. That polarisation's ε₁ first rises through zero at 0.88 eV, but with an ε₂ of 30 that is too damped to count as a plasmon. The lowest zero that is sharp, or has little loss, is the plasmon at 16.04 eV.", "Up to 8 eV, the mean ε₂ of the transitions between bands has a local peak of 31 at 1.1 eV. For light polarised across c, the ε₂ of the transitions between bands is already over 1 at 0.3 eV, the lowest energy that is looked at, so no onset is given. A clear window, in which it stays under 1 just above the plasmon, is looked for only where the plasmon lies under 5 eV.", "At 633 nm, by axis, ε is −6.5 + 19i across c and 11 + 12i along c. Depending on the polarisation, it reflects 60% across c and 41% along c, a contrast of 20 points by the unrounded values.", "The absorption of a small sphere of it in water has no strong, clear peak between 0.5 and 5 eV, but rises to 58 μm² per μm³ by 5 eV. The sphere's plasmon needs ε₁ near −3.5 and a small ε₂.", "From 1.36 eV to 3.33 eV, ε₁ is negative for one polarisation and positive for another, and that is the widest of several such stretches. But to count as hyperbolic it has to be larger in size than ε₂ in both, and no such range is 0.05 eV wide. Within that stretch it comes nearest at 1.92 eV, where ε is −7.1 + 20i across c and 11 + 12i along c."]}, "run_times": {"this_property": ["r²SCAN single point with independent-particle optics (8 atoms, 507 k-points, 132 bands, k·p interpolation between the k-points): 83 s on 4 vCPUs (AMD EPYC)."]}}